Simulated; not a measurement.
{"formula": "PbMn7O12", "space_group": "Im-3", "property": "relaxed structure and formation energy", "method": {"name": "r²SCAN+U (U = 1.7 eV on Mn)", "program": "our DFT code", "known_error": "On oxides and halides with a U in our tests, it missed measured formation enthalpies by 0.03 eV per atom and volumes by 1% on average. Its competing phases and elements may have used one too. Put on one zero, their energies agreed within 0.13 meV per atom in nine of ten, but about one magnetic run in fifty ended in another state."}, "notes": ["A learned potential took the relaxation's first steps, and DFT finished it. No distortion of lower symmetry was looked for, except any that an order of spins or orbitals brings, so the crystal may be unstable against one.", "The values with spin–orbit coupling rest on a further run, with no atom moved and the spins started along c. All the others leave it out. In our tests on six compounds, our DFT code and VASP differed by 0.01 eV per atom on average in the coupling's effect on the formation energy.", "The hull is built from a list of measured and predicted phases of these elements, in the same method. Most of those were relaxed by a learned potential and then loosely by DFT, which in a few left the potential's cell as it was.", "The energies of the metals with a U, and of O₂, F₂ and Cl₂, each have a shift that is fitted to measured formation enthalpies.", "The states at the Fermi level are averaged over about 0.1 eV.", "A label such as Mn1 counts that element's sites, in the structure's order.", "The formation energy is relative to fcc Pb, Mn's fitted energy and O₂'s fitted energy.", "r²SCAN+U can choose the wrong magnetic order, or give one to a crystal that really has none."], "caution": "Some of these results are doubtful; see the notes after them.", "structure": {"cell": {"a": 7.448}, "sites": [["Pb", "2a", 0, 0, 0], ["Mn", "6b", 0, 0.5, 0.5], ["Mn", "8c", 0.25, 0.25, 0.25], ["O", "24g", 0, 0.1813, 0.3141]], "relaxed_in": "r²SCAN+U (U = 1.7 eV on Mn)", "before_relaxation": {"source": "a calculated one from the Materials Project", "space_group": "Im-3", "cell": {"a": 7.569}, "sites": [["Pb", "2a", 0, 0, 0], ["Mn", "6b", 0, 0.5, 0.5], ["Mn", "8c", 0.25, 0.25, 0.25], ["O", "24g", 0, 0.1816, 0.3128]]}}, "values": {"formation_energy_eV_per_atom": -1.922, "energy_above_hull_meV_per_atom": 17, "band_gap_eV": 0.0, "states_at_fermi_level_per_eV_per_atom": 0.13, "unenhanced_sommerfeld_coefficient_mJ_per_K2_per_mol_of_atoms": 0.3, "density_g_per_cm3": 6.3, "volume_Å3_per_atom": 10.33, "magnetic_order": "ferromagnetic", "kind_of_order_is_decided_in_this_method": false, "net_moment_μB_per_formula_unit": 27.0, "formation_energy_with_spin_orbit_eV_per_atom": -1.904, "band_gap_with_spin_orbit_eV": 0.0, "states_at_fermi_level_with_spin_orbit_per_eV_per_atom": 0.13, "dimensions_of_bonding": 3, "is_polar": false, "nearest_neighbours_Å": {"Mn–O": 1.93, "Pb–O": 2.7}, "neighbours": {"Pb": "12 O at 2.70 Å [PbO₁₂ icosahedron]", "Mn1": "8 O (4 at 1.93 and 4 at 2.75 Å) [MnO₄ square]", "Mn2": "6 O at 1.99 Å [MnO₆ octahedron]", "O": "4 Mn (1 at 1.93, 2 at 1.99 and 1 at 2.75 Å) and 1 Pb at 2.70 Å"}, "shortest_distances_of_other_pairs_Å": {"Pb–Mn": 3.23, "Mn–Mn": 3.23}, "lowest_mixture_of_other_formulas": [{"formula": "Mn2O3", "space_group": "Pbca", "share_of_atoms": 0.75, "formation_energy_eV_per_atom": -2.018, "structure_is_from": "the Materials Project"}, {"formula": "PbMnO3", "space_group": "R-3", "share_of_atoms": 0.25, "formation_energy_eV_per_atom": -1.699, "structure_is_from": "Alexandria"}], "energy_above_that_mixture_meV_per_atom": 17}, "notes_on_the_results": {"notes": ["Through its 12 O, Pb shares faces with 8 Mn, edges with 6 Mn, and corners with 12 Mn. Through its 8 O, Mn1 shares edges with 2 Pb and 12 Mn, and corners with 4 Pb. Through its 6 O, Mn2 shares faces with 2 Pb, edges with 6 Mn, and corners with 6 Mn (Mn–O–Mn 139°).", "No other structure of this formula was found to lie lower.", "The relaxed crystal is itself among the listed phases, one from the Materials Project, and the Materials Project or the COD lists a sample in its space group.", "The Mn ions lie on a symmetry axis and, by a rough count from the net moment, may have their d level partly filled, and no run started from a Jahn–Teller distortion that alternates from ion to ion. So r²SCAN+U could have missed a gap that needs such a distortion, or an order of the orbitals or charges.", "Occupations of the d shells' natural orbitals, out of 1 for each spin, with U = 1.7 eV on Mn: Mn1, majority 0.99 × 3, 0.98, 0.54 and minority 0.25, 0.09 × 2, 0.05, 0.04; Mn2, majority 1.00, 0.99 × 2, 0.71 × 2 and minority 0.20 × 2, 0.08, 0.07 × 2.", "The electrons with a U may settle in several states, and this is the lowest that a search found in this cell.", "The crystal comes out as a metal with its U, which suits insulators: a U favours moments, and an order of charges or orbitals that would open a gap can be missed."]}, "run_times": {"relaxation_and_ground_state": ["Our DFT code, r²SCAN+U single point, 15 runs (20 atoms, spin-polarised): from 9 s (3×3×3 k-mesh, light settings) to 22 s (4×4×4 k-mesh) on 4 vCPUs (AMD EPYC), summing to 3.7 min.", "Our DFT code, r²SCAN+U single point, 7 runs (spin-polarised): from 10 s (20 atoms, 5×5×5 k-mesh, light settings) to 51 s (40 atoms, 108 k-points, light settings) on 16 vCPUs (AMD EPYC), summing to 3.3 min.", "Our DFT code, r²SCAN+U search for the lowest filling of the orbitals, 2 runs (20 atoms, 3×3×3 k-mesh, spin-polarised, light settings): 10 s to 1.9 min each on 4 vCPUs (AMD EPYC).", "Our DFT code, r²SCAN+U relaxation, 3 runs (20 atoms, 6×6×6 k-mesh, spin-polarised): from 10 s (5 steps) to 99 s (14 steps) on 16 vCPUs (AMD EPYC), summing to 2.3 min.", "Our DFT code, r²SCAN+U single point, 2 runs (spin-polarised, light settings): 14 s (20 atoms, 5×5×5 k-mesh) and 27 s (40 atoms, 108 k-points) on 16 vCPUs (AMD EPYC).", "Our DFT code, r²SCAN+U single point with band energies, 2 runs (20 atoms, 8×8×8 k-mesh, spin-polarised): 16 s (bands at 26 k-points) and 20 s (bands at 64 k-points) on 16 vCPUs (AMD EPYC).", "Our DFT code, r²SCAN+U single point with density of states (20 atoms, 5×5×5 k-mesh, 10×10×10 k-mesh for the density of states, spin-polarised): 14 s on 16 vCPUs (AMD EPYC).", "Our DFT code, r²SCAN+U+SOC single point with density of states (20 atoms, 5×5×5 k-mesh, 10×10×10 k-mesh for the density of states): 6.9 min on 16 vCPUs (AMD EPYC).", "Together these used 4.1 vCPU-hours."]}}